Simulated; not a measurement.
{"formula": "Ge2MoO6", "space_group": "C2/c", "property": "infrared spectrum", "method": {"name": "r²SCAN+U (U = 2.7 eV on Mo), from the harmonic vibrations at Γ and the Born charges, with those charges from Berry phases, and with the electronic permittivity in HSE06", "program": "dft", "known_error": "In our tests of r²SCAN on 200 measured infrared and Raman lines of 41 crystals, half of the frequencies were within 1.6% and nine in ten within 7%, soft ones worst, but no intensity was compared with a measurement; none of those tests was on a magnet."}, "notes": ["In our tests HSE06's electronic permittivity was 5% below the measured one in MnO, and 7 to 25% below PBEsol+U's in four oxides.", "By symmetry, the optical modes are 13Ag + 14Bg, seen in Raman spectra alone; and 12Au + 12Bu, seen in infrared spectra alone.", "Only a few kinds of bond are examined in naming a mode's motion, so it may also stretch others.", "The lines are at their harmonic, transverse frequencies. Stability away from Γ wasn't calculated. Intensities are areas, averaged over directions and for a mole of the formula as it's written. A relative one has the largest as 100, and is null where symmetry forbids the line. Brackets give the direction of the field that is absorbed. Only the main shares of the kinetic energy are given.", "The remaining notes are on the crystal's structure and ground state.", "The gap in r²SCAN+U may be too narrow, but a U on Mo or W can also open a gap in a crystal that is really a metal.", "r²SCAN+U can choose the wrong magnetic order, or give one to a crystal that really has none."], "caution": "Some of these results are doubtful; see the notes after them.", "structure": {"cell": {"a": 9.91, "b": 9.035, "c": 5.649, "beta": 109.71}, "sites": [["Ge", "8f", 0.1961, 0.0879, 0.2373], ["Mo", "4e", 0, 0.4077, 0.25], ["O", "8f", 0.1138, 0.4272, 0.6428], ["O", "8f", 0.1308, 0.0087, 0.4571], ["O", "8f", 0.1357, 0.2683, 0.1957]], "relaxed_in": "r²SCAN+U (U = 2.7 eV on Mo)", "starting_structure": "a calculated one from the Alexandria database"}, "values": {"infrared_active_lines": 24, "strongest_line_cm-1": 858, "its_intensity_km_per_mol": 1579, "total_intensity_km_per_mol": 8522, "highest_polar_longitudinal_frequency_cm-1": 1008, "lines": [{"frequency_cm-1": 57, "symmetry": "Bu (⊥ b)", "relative_intensity": 0, "raman_active": false, "kinetic_energy": "O 84%"}, {"frequency_cm-1": 70, "symmetry": "Ag", "relative_intensity": null, "raman_active": true, "kinetic_energy": "O 93%"}, {"frequency_cm-1": 75, "symmetry": "Bg", "relative_intensity": null, "raman_active": true, "kinetic_energy": "Ge 59%, O 38%"}, {"frequency_cm-1": 109, "symmetry": "Ag", "relative_intensity": null, "raman_active": true, "kinetic_energy": "Ge 68%, O 27%"}, {"frequency_cm-1": 124, "symmetry": "Au (∥ b)", "relative_intensity": 4, "raman_active": false, "kinetic_energy": "Ge 45%, Mo 31%, O 24%"}, {"frequency_cm-1": 140, "symmetry": "Ag", "relative_intensity": null, "raman_active": true, "kinetic_energy": "Ge 54%, Mo 25%, O 20%"}, {"frequency_cm-1": 145, "symmetry": "Bg", "relative_intensity": null, "raman_active": true, "kinetic_energy": "Mo 46%, O 39%"}, {"frequency_cm-1": 146, "symmetry": "Bu (⊥ b)", "relative_intensity": 9, "raman_active": false, "kinetic_energy": "Ge 39%, Mo 32%, O 29%"}, {"frequency_cm-1": 173, "symmetry": "Au (∥ b)", "relative_intensity": 0, "raman_active": false, "kinetic_energy": "O 98%"}, {"frequency_cm-1": 175, "symmetry": "Bu (⊥ b)", "relative_intensity": 14, "raman_active": false, "kinetic_energy": "O 88%"}, {"frequency_cm-1": 176, "symmetry": "Bg", "relative_intensity": null, "raman_active": true, "kinetic_energy": "O 70%, Mo 18%"}, {"frequency_cm-1": 180, "symmetry": "Ag", "relative_intensity": null, "raman_active": true, "kinetic_energy": "Ge 42%, Mo 30%, O 28%"}, {"frequency_cm-1": 193, "symmetry": "Bu (⊥ b)", "relative_intensity": 4, "raman_active": false, "kinetic_energy": "Ge 35%, O 34%, Mo 31%"}, {"frequency_cm-1": 204, "symmetry": "Bg", "relative_intensity": null, "raman_active": true, "kinetic_energy": "Ge 50%, O 35%, Mo 15%"}, {"frequency_cm-1": 217, "symmetry": "Bg", "relative_intensity": null, "raman_active": true, "kinetic_energy": "O 72%, Ge 19%"}, {"frequency_cm-1": 219, "symmetry": "Bu (⊥ b)", "relative_intensity": 9, "raman_active": false, "kinetic_energy": "O 80%"}, {"frequency_cm-1": 227, "symmetry": "Bg", "relative_intensity": null, "raman_active": true, "kinetic_energy": "O 83%, Ge 15%"}, {"frequency_cm-1": 227, "symmetry": "Au (∥ b)", "relative_intensity": 3, "raman_active": false, "kinetic_energy": "O 66%, Ge 28%"}, {"frequency_cm-1": 245, "symmetry": "Ag", "relative_intensity": null, "raman_active": true, "kinetic_energy": "O 90%"}, {"frequency_cm-1": 249, "symmetry": "Au (∥ b)", "relative_intensity": 0, "raman_active": false, "kinetic_energy": "O 52%, Ge 47%"}, {"frequency_cm-1": 282, "symmetry": "Bg", "relative_intensity": null, "raman_active": true, "kinetic_energy": "Mo 57%, O 34%"}, {"frequency_cm-1": 309, "symmetry": "Ag", "relative_intensity": null, "raman_active": true, "kinetic_energy": "O 46%, Ge 34%, Mo 20%"}, {"frequency_cm-1": 309, "symmetry": "Au (∥ b)", "relative_intensity": 20, "raman_active": false, "kinetic_energy": "O 70%, Ge 28%"}, {"frequency_cm-1": 340, "symmetry": "Bu (⊥ b)", "relative_intensity": 8, "raman_active": false, "kinetic_energy": "O 81%, Mo 15%"}, {"frequency_cm-1": 342, "symmetry": "Ag", "relative_intensity": null, "raman_active": true, "kinetic_energy": "O 94%"}, {"frequency_cm-1": 378, "symmetry": "Bg", "relative_intensity": null, "raman_active": true, "kinetic_energy": "O 53%, Mo 30%, Ge 17%"}, {"frequency_cm-1": 381, "symmetry": "Au (∥ b)", "relative_intensity": 14, "raman_active": false, "kinetic_energy": "O 84%"}, {"frequency_cm-1": 402, "symmetry": "Au (∥ b)", "relative_intensity": 11, "raman_active": false, "kinetic_energy": "O 59%, Mo 24%, Ge 17%"}, {"frequency_cm-1": 413, "symmetry": "Ag", "relative_intensity": null, "raman_active": true, "kinetic_energy": "O 58%, Ge 25%, Mo 17%"}, {"frequency_cm-1": 427, "symmetry": "Bu (⊥ b)", "relative_intensity": 28, "raman_active": false, "kinetic_energy": "Ge 36%, Mo 36%, O 29%"}, {"frequency_cm-1": 432, "symmetry": "Bg", "relative_intensity": null, "raman_active": true, "kinetic_energy": "O 56%, Ge 25%, Mo 19%"}, {"frequency_cm-1": 459, "symmetry": "Bu (⊥ b)", "relative_intensity": 31, "raman_active": false, "kinetic_energy": "O 61%, Ge 38%"}, {"frequency_cm-1": 472, "symmetry": "Bu (⊥ b)", "relative_intensity": 45, "raman_active": false, "kinetic_energy": "O 87%"}, {"frequency_cm-1": 480, "symmetry": "Bg", "relative_intensity": null, "raman_active": true, "kinetic_energy": "O 96%"}, {"frequency_cm-1": 483, "symmetry": "Ag", "relative_intensity": null, "raman_active": true, "kinetic_energy": "O 97%"}, {"frequency_cm-1": 515, "symmetry": "Au (∥ b)", "relative_intensity": 4, "raman_active": false, "kinetic_energy": "Ge 55%, O 45%"}, {"frequency_cm-1": 524, "symmetry": "Bg", "relative_intensity": null, "raman_active": true, "kinetic_energy": "Ge 54%, O 46%"}, {"frequency_cm-1": 526, "symmetry": "Ag", "relative_intensity": null, "raman_active": true, "kinetic_energy": "O 73%, Ge 27%"}, {"frequency_cm-1": 529, "symmetry": "Au (∥ b)", "relative_intensity": 44, "raman_active": false, "kinetic_energy": "O 96%"}, {"frequency_cm-1": 685, "symmetry": "Bu (⊥ b)", "relative_intensity": 89, "raman_active": false, "kinetic_energy": "O 89%", "motion": "stretches Ge–O"}, {"frequency_cm-1": 694, "symmetry": "Au (∥ b)", "relative_intensity": 11, "raman_active": false, "kinetic_energy": "O 89%", "motion": "stretches Ge–O"}, {"frequency_cm-1": 703, "symmetry": "Bg", "relative_intensity": null, "raman_active": true, "kinetic_energy": "O 90%", "motion": "stretches Ge–O"}, {"frequency_cm-1": 729, "symmetry": "Ag", "relative_intensity": null, "raman_active": true, "kinetic_energy": "O 90%", "motion": "stretches Ge–O"}, {"frequency_cm-1": 807, "symmetry": "Bg", "relative_intensity": null, "raman_active": true, "kinetic_energy": "O 91%", "motion": "stretches Ge–O"}, {"frequency_cm-1": 857, "symmetry": "Bu (⊥ b)", "relative_intensity": 22, "raman_active": false, "kinetic_energy": "O 93%", "motion": "stretches Ge–O"}, {"frequency_cm-1": 858, "symmetry": "Au (∥ b)", "relative_intensity": 100, "raman_active": false, "kinetic_energy": "O 92%", "motion": "stretches Ge–O"}, {"frequency_cm-1": 888, "symmetry": "Bu (⊥ b)", "relative_intensity": 66, "raman_active": false, "kinetic_energy": "O 89%", "motion": "stretches Ge–O"}, {"frequency_cm-1": 897, "symmetry": "Ag", "relative_intensity": null, "raman_active": true, "kinetic_energy": "O 89%", "motion": "stretches Ge–O"}, {"frequency_cm-1": 917, "symmetry": "Ag", "relative_intensity": null, "raman_active": true, "kinetic_energy": "O 94%", "motion": "stretches Ge–O"}, {"frequency_cm-1": 983, "symmetry": "Au (∥ b)", "relative_intensity": 3, "raman_active": false, "kinetic_energy": "O 97%", "motion": "stretches Ge–O"}, {"frequency_cm-1": 985, "symmetry": "Bg", "relative_intensity": null, "raman_active": true, "kinetic_energy": "O 96%", "motion": "stretches Ge–O"}]}, "ground_state": {"method": "r²SCAN+U", "program": "dft", "energy_above_hull_meV_per_atom": 109, "magnetic_order": "ferromagnetic"}, "notes_on_the_results": {"notes": ["The second strongest line, at 685 cm⁻¹, is 89% as strong as the strongest, so a small error could make them change places.", "The Born charges, as means over directions and each element's atoms, are 3.85 for Ge, 4.96 for Mo and −2.11 for O. A line's dipole needn't follow from the mean Born charges, since their principal values run from 2.99 to 4.87 for Ge, from 3.58 to 5.75 for Mo and from −4.59 to −0.94 for O.", "The remaining notes are on the crystal's structure and ground state.", "A U works against bonds between atoms of Mo or W, and favours moments in their place. In this crystal, atoms of Mo or W have moments, and their polyhedra share edges or faces. Not all such neighbours really bond. But if these do, their moments, their couplings and the gap may be false, and a form with shorter bonds may be more stable. An oxide may also seem much more stable than it is: of 36 with such moments, the U lowered the energy above the hull in 28, and by over 100 meV per atom in 11."]}, "run_times": {"this_property": ["r²SCAN+U finite-difference Γ-point phonons with their ground state (18 atoms, 96 k-points, spin-polarised): 18 min on 16 vCPUs (AMD EPYC).", "r²SCAN+U single point with Berry-phase polarisation, 28 runs (18 atoms, 252 k-points, spin-polarised): 2.3 to 5.6 min each on 16 vCPUs (AMD EPYC), summing to 1.9 h.", "HSE06 single point (18 atoms, 36 k-points, spin-polarised): 3.7 min on 16 vCPUs (AMD EPYC).", "HSE06 DFPT permittivity and Born charges with their ground state (18 atoms, 36 k-points, 96-point k-mesh for the field's response in a reduced basis, 12-point k-mesh for the exact exchange in that response, spin-polarised): 63 min on 32 vCPUs (AMD EPYC).", "Together these used 69 vCPU-hours."]}}